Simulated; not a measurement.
{"series": "the reactions of one bond (at Zn30–O126, one of the stack's own Zn–O bonds) in a stack of amorphous HfO₂ on amorphous InGaZn₄O₇, by the reagent", "what_changes": "the reagent", "about": "These values are gathered from the members' own records, and the series may have further members that aren't given here. A pair of members is compared in the methods that have both. The methods disagree on it if two put it in opposite orders, each by more than any stated margin, and it's otherwise too close to tell if one is within that margin. Signs are counted likewise. A percentage is null where the mean size is within the margin. Agreement between methods doesn't show that they're right.", "quantities": [{"quantity": "the barrier from the start, in eV", "methods_and_checks": ["Plane-wave PAW DFT, with waves that fade out about a cutoff of 510 eV and end at 561, the one k-point (¼, ¼, ¼) and 0.01 eV of Gaussian smearing. A learned potential proposed each route, and r²SCAN and HSE06 each relaxed its ends and its elastic band, unless a member's note says otherwise. The other hybrids are single points on HSE06's path, and the other functionals on r²SCAN's. Each member has its own lowest route, so the partner atoms can differ, as well as what the series changes. A route has a start and an end. Each is this route's own local minimum, with the reactants or the products side by side, and their lowest form can lie well under it. Against 10 measured activation energies of H₂'s reaction with dangling bonds and of the H's loss, with zero-point terms, HSE06 was 0.35 eV off on average (16% of their size). That missed our marks, but beat predicting no change between like cases. The others' mean misses were: HISS 0.36 eV (17%), r²SCAN 0.39 eV (18%). At the Si and Ge of a channel, its barriers counted from H₂ in the gas were on average 0.33 eV too low (21%), and its energies to free an H atom 0.48 eV too high (18%). Some of the measured barriers count from H₂ dissolved in the oxide, which could move that first error by 0.1 eV (6%) either way. Those are all in Si, SiGe, SiC or SiO₂, and no other material's, passivant's or step's energy was checked."], "members": [{"member": "H₂", "note": "The step is Zn–O + H₂ → Zn–H + H–O. In HSE06 and r²SCAN an atom over 5 Å away moves by over 0.4 Å between the ends, so the energies may include a change in the stack itself. The two paths differ in whether In17–O249 changes, so some of the functionals' spread may come from that.", "HSE06": 0.72, "HISS": 0.75, "r²SCAN": 0.76, "r²SCAN+rVV10": 0.76, "RPBE": 0.78}, {"member": "H₂O", "note": "The step is Zn–O + H₂O → Zn–OH + H–O. In HSE06 and r²SCAN the top is that of the reactants' approach, and O264–H266 breaks between later images, so no rates are given. The two paths differ in whether Hf171–O202 changes, so some of the functionals' spread may come from that.", "HSE06": 0.82, "HISS": 0.83, "r²SCAN": 0.84, "r²SCAN+rVV10": 0.85, "RPBE": 0.88}], "agreement": {"margin": 0.05, "all methods": {"on_each_member's_sign": {"agree": 2, "disagree": 0}, "on_each_pair's_order": {"agree": 1, "disagree": 0}}, "HISS against HSE06": {"on_each_member's_sign": {"agree": 2, "disagree": 0}, "on_each_pair's_order": {"agree": 1, "disagree": 0}, "mean_difference": 0.02, "mean_absolute_difference_as_percent_of_the_mean_size": 2.6, "mean_absolute_difference_in_changes_between_members_as_percent_of_their_mean_size": 20.0}, "r²SCAN against HSE06": {"on_each_member's_sign": {"agree": 2, "disagree": 0}, "on_each_pair's_order": {"agree": 1, "disagree": 0}, "mean_difference": 0.03, "mean_absolute_difference_as_percent_of_the_mean_size": 3.9, "mean_absolute_difference_in_changes_between_members_as_percent_of_their_mean_size": 20.0}, "r²SCAN+rVV10 against HSE06": {"on_each_member's_sign": {"agree": 2, "disagree": 0}, "on_each_pair's_order": {"agree": 1, "disagree": 0}, "mean_difference": 0.035, "mean_absolute_difference_as_percent_of_the_mean_size": 4.5, "mean_absolute_difference_in_changes_between_members_as_percent_of_their_mean_size": 10.0}, "RPBE against HSE06": {"on_each_member's_sign": {"agree": 2, "disagree": 0}, "on_each_pair's_order": {"agree": 1, "disagree": 0}, "mean_difference": 0.06, "mean_absolute_difference_as_percent_of_the_mean_size": 7.8, "mean_absolute_difference_in_changes_between_members_as_percent_of_their_mean_size": 0.0}}}, {"quantity": "the reverse barrier, in eV", "methods_and_checks": ["Plane-wave PAW DFT, with waves that fade out about a cutoff of 510 eV and end at 561, the one k-point (¼, ¼, ¼) and 0.01 eV of Gaussian smearing. A learned potential proposed each route, and r²SCAN and HSE06 each relaxed its ends and its elastic band, unless a member's note says otherwise. The other hybrids are single points on HSE06's path, and the other functionals on r²SCAN's. Each member has its own lowest route, so the partner atoms can differ, as well as what the series changes. A route has a start and an end. Each is this route's own local minimum, with the reactants or the products side by side, and their lowest form can lie well under it. Against 10 measured activation energies of H₂'s reaction with dangling bonds and of the H's loss, with zero-point terms, HSE06 was 0.35 eV off on average (16% of their size). That missed our marks, but beat predicting no change between like cases. The others' mean misses were: HISS 0.36 eV (17%), r²SCAN 0.39 eV (18%). At the Si and Ge of a channel, its barriers counted from H₂ in the gas were on average 0.33 eV too low (21%), and its energies to free an H atom 0.48 eV too high (18%). Some of the measured barriers count from H₂ dissolved in the oxide, which could move that first error by 0.1 eV (6%) either way. Those are all in Si, SiGe, SiC or SiO₂, and no other material's, passivant's or step's energy was checked."], "members": [{"member": "H₂", "note": "The step is Zn–O + H₂ → Zn–H + H–O. In HSE06 and r²SCAN an atom over 5 Å away moves by over 0.4 Å between the ends, so the energies may include a change in the stack itself. The two paths differ in whether In17–O249 changes, so some of the functionals' spread may come from that.", "HSE06": 0.21, "HISS": 0.2, "r²SCAN": 0.16, "r²SCAN+rVV10": 0.17, "RPBE": 0.26}, {"member": "H₂O", "note": "The step is Zn–O + H₂O → Zn–OH + H–O. In HSE06 and r²SCAN the top is that of the reactants' approach, and O264–H266 breaks between later images, so no rates are given. The two paths differ in whether Hf171–O202 changes, so some of the functionals' spread may come from that.", "HSE06": 0.36, "HISS": 0.37, "r²SCAN": 0.37, "r²SCAN+rVV10": 0.37, "RPBE": 0.32}], "agreement": {"margin": 0.05, "all methods": {"on_each_member's_sign": {"agree": 2, "disagree": 0}, "on_each_pair's_order": {"agree": 1, "disagree": 0}}, "HISS against HSE06": {"on_each_member's_sign": {"agree": 2, "disagree": 0}, "on_each_pair's_order": {"agree": 1, "disagree": 0}, "mean_difference": 0.0, "mean_absolute_difference_as_percent_of_the_mean_size": 3.5, "mean_absolute_difference_in_changes_between_members_as_percent_of_their_mean_size": 13.3}, "r²SCAN against HSE06": {"on_each_member's_sign": {"agree": 2, "disagree": 0}, "on_each_pair's_order": {"agree": 1, "disagree": 0}, "mean_difference": -0.02, "mean_absolute_difference_as_percent_of_the_mean_size": 10.5, "mean_absolute_difference_in_changes_between_members_as_percent_of_their_mean_size": 40.0}, "r²SCAN+rVV10 against HSE06": {"on_each_member's_sign": {"agree": 2, "disagree": 0}, "on_each_pair's_order": {"agree": 1, "disagree": 0}, "mean_difference": -0.015, "mean_absolute_difference_as_percent_of_the_mean_size": 8.8, "mean_absolute_difference_in_changes_between_members_as_percent_of_their_mean_size": 33.3}, "RPBE against HSE06": {"on_each_member's_sign": {"agree": 2, "disagree": 0}, "on_each_pair's_order": {"agree": 1, "disagree": 0}, "mean_difference": 0.005, "mean_absolute_difference_as_percent_of_the_mean_size": 15.8, "mean_absolute_difference_in_changes_between_members_as_percent_of_their_mean_size": 60.0}}}, {"quantity": "the reaction energy, in eV", "methods_and_checks": ["Plane-wave PAW DFT, with waves that fade out about a cutoff of 510 eV and end at 561, the one k-point (¼, ¼, ¼) and 0.01 eV of Gaussian smearing. A learned potential proposed each route, and r²SCAN and HSE06 each relaxed its ends and its elastic band, unless a member's note says otherwise. The other hybrids are single points on HSE06's path, and the other functionals on r²SCAN's. Each member has its own lowest route, so the partner atoms can differ, as well as what the series changes. A route has a start and an end. Each is this route's own local minimum, with the reactants or the products side by side, and their lowest form can lie well under it. Against 10 measured activation energies of H₂'s reaction with dangling bonds and of the H's loss, with zero-point terms, HSE06 was 0.35 eV off on average (16% of their size). That missed our marks, but beat predicting no change between like cases. The others' mean misses were: HISS 0.36 eV (17%), r²SCAN 0.39 eV (18%). At the Si and Ge of a channel, its barriers counted from H₂ in the gas were on average 0.33 eV too low (21%), and its energies to free an H atom 0.48 eV too high (18%). Some of the measured barriers count from H₂ dissolved in the oxide, which could move that first error by 0.1 eV (6%) either way. Those are all in Si, SiGe, SiC or SiO₂, and no other material's, passivant's or step's energy was checked."], "members": [{"member": "H₂", "note": "The step is Zn–O + H₂ → Zn–H + H–O. In HSE06 and r²SCAN an atom over 5 Å away moves by over 0.4 Å between the ends, so the energies may include a change in the stack itself. The two paths differ in whether In17–O249 changes, so some of the functionals' spread may come from that.", "HSE06": 0.51, "HISS": 0.55, "r²SCAN": 0.6, "r²SCAN+rVV10": 0.59, "RPBE": 0.53}, {"member": "H₂O", "note": "The step is Zn–O + H₂O → Zn–OH + H–O. In HSE06 and r²SCAN the top is that of the reactants' approach, and O264–H266 breaks between later images, so no rates are given. The two paths differ in whether Hf171–O202 changes, so some of the functionals' spread may come from that.", "HSE06": 0.46, "HISS": 0.46, "r²SCAN": 0.47, "r²SCAN+rVV10": 0.48, "RPBE": 0.56}], "agreement": {"margin": 0.05, "all methods": {"on_each_member's_sign": {"agree": 2, "disagree": 0}, "on_each_pair's_order": {"agree": 0, "disagree": 0, "too_close_to_tell": 1}}, "HISS against HSE06": {"on_each_member's_sign": {"agree": 2, "disagree": 0}, "on_each_pair's_order": {"agree": 0, "disagree": 0, "too_close_to_tell": 1}, "mean_difference": 0.02, "mean_absolute_difference_as_percent_of_the_mean_size": 4.1, "mean_absolute_difference_in_changes_between_members_as_percent_of_their_mean_size": null}, "r²SCAN against HSE06": {"on_each_member's_sign": {"agree": 2, "disagree": 0}, "on_each_pair's_order": {"agree": 0, "disagree": 0, "too_close_to_tell": 1}, "mean_difference": 0.05, "mean_absolute_difference_as_percent_of_the_mean_size": 10.3, "mean_absolute_difference_in_changes_between_members_as_percent_of_their_mean_size": null}, "r²SCAN+rVV10 against HSE06": {"on_each_member's_sign": {"agree": 2, "disagree": 0}, "on_each_pair's_order": {"agree": 0, "disagree": 0, "too_close_to_tell": 1}, "mean_difference": 0.05, "mean_absolute_difference_as_percent_of_the_mean_size": 10.3, "mean_absolute_difference_in_changes_between_members_as_percent_of_their_mean_size": null}, "RPBE against HSE06": {"on_each_member's_sign": {"agree": 2, "disagree": 0}, "on_each_pair's_order": {"agree": 0, "disagree": 0, "too_close_to_tell": 1}, "mean_difference": 0.06, "mean_absolute_difference_as_percent_of_the_mean_size": 12.4, "mean_absolute_difference_in_changes_between_members_as_percent_of_their_mean_size": null}}}, {"quantity": "the top's height over the separated reactants, with the site neutral, any molecule in the gas and any carrier at the band edge of amorphous InGaZn₄O₇, in eV", "methods_and_checks": ["Plane-wave PAW DFT, with waves that fade out about a cutoff of 510 eV and end at 561, the one k-point (¼, ¼, ¼) and 0.01 eV of Gaussian smearing. A learned potential proposed each route, and r²SCAN and HSE06 each relaxed its ends and its elastic band, unless a member's note says otherwise. The other hybrids are single points on HSE06's path, and the other functionals on r²SCAN's. Each member has its own lowest route, so the partner atoms can differ, as well as what the series changes. A route has a start and an end. Each is this route's own local minimum, with the reactants or the products side by side, and their lowest form can lie well under it. Against 10 measured activation energies of H₂'s reaction with dangling bonds and of the H's loss, with zero-point terms, HSE06 was 0.35 eV off on average (16% of their size). That missed our marks, but beat predicting no change between like cases. The others' mean misses were: HISS 0.36 eV (17%), r²SCAN 0.39 eV (18%). At the Si and Ge of a channel, its barriers counted from H₂ in the gas were on average 0.33 eV too low (21%), and its energies to free an H atom 0.48 eV too high (18%). Some of the measured barriers count from H₂ dissolved in the oxide, which could move that first error by 0.1 eV (6%) either way. Those are all in Si, SiGe, SiC or SiO₂, and no other material's, passivant's or step's energy was checked."], "members": [{"member": "H₂", "note": "The step is Zn–O + H₂ → Zn–H + H–O. In HSE06 and r²SCAN an atom over 5 Å away moves by over 0.4 Å between the ends, so the energies may include a change in the stack itself. The two paths differ in whether In17–O249 changes, so some of the functionals' spread may come from that.", "HSE06": 0.94, "HISS": 0.91, "r²SCAN": 0.86, "r²SCAN+rVV10": 0.74, "RPBE": 1.36}, {"member": "H₂O", "note": "The step is Zn–O + H₂O → Zn–OH + H–O. In HSE06 and r²SCAN the top is that of the reactants' approach, and O264–H266 breaks between later images, so no rates are given. The two paths differ in whether Hf171–O202 changes, so some of the functionals' spread may come from that.", "HSE06": 0.57, "HISS": 0.45, "r²SCAN": 0.27, "r²SCAN+rVV10": 0.0, "RPBE": 1.31}], "agreement": {"margin": 0.05, "all methods": {"on_each_member's_sign": {"agree": 1, "disagree": 0, "too_close_to_tell": 1}, "on_each_pair's_order": {"agree": 0, "disagree": 0, "too_close_to_tell": 1}}, "HISS against HSE06": {"on_each_member's_sign": {"agree": 2, "disagree": 0}, "on_each_pair's_order": {"agree": 1, "disagree": 0}, "mean_difference": -0.075, "mean_absolute_difference_as_percent_of_the_mean_size": 9.9, "mean_absolute_difference_in_changes_between_members_as_percent_of_their_mean_size": 24.3}, "r²SCAN against HSE06": {"on_each_member's_sign": {"agree": 2, "disagree": 0}, "on_each_pair's_order": {"agree": 1, "disagree": 0}, "mean_difference": -0.19, "mean_absolute_difference_as_percent_of_the_mean_size": 25.2, "mean_absolute_difference_in_changes_between_members_as_percent_of_their_mean_size": 59.5}, "r²SCAN+rVV10 against HSE06": {"on_each_member's_sign": {"agree": 1, "disagree": 0, "too_close_to_tell": 1}, "on_each_pair's_order": {"agree": 1, "disagree": 0}, "mean_difference": -0.385, "mean_absolute_difference_as_percent_of_the_mean_size": 51.0, "mean_absolute_difference_in_changes_between_members_as_percent_of_their_mean_size": 100.0}, "RPBE against HSE06": {"on_each_member's_sign": {"agree": 2, "disagree": 0}, "on_each_pair's_order": {"agree": 0, "disagree": 0, "too_close_to_tell": 1}, "mean_difference": 0.58, "mean_absolute_difference_as_percent_of_the_mean_size": 76.8, "mean_absolute_difference_in_changes_between_members_as_percent_of_their_mean_size": 86.5}}}]}